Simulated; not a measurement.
{"formula": "Na2TlTbCl6", "space_group": "R3", "property": "band gap", "method": {"name": "HSE06, without phonons or spin–orbit coupling, but for the values that name the coupling", "program": "Our DFT code (and our DFT code for the ground state's spin–orbit coupling)", "known_error": "In our tests on ten halides of Tl or Pb, HSE06 without spin–orbit coupling missed the measured gap by 0.3 eV on average, either way."}, "notes": ["Real 4f levels can lie within the gap, and absorb light below it.", "In our tests on five halides of Tl or Pb, HSE06's gap with the coupling was 0.4 to 1.0 eV narrower than the measured one.", "Coordinates of k are in the reciprocal axes of the conventional cell.", "The remaining notes are on the crystal's structure and ground state.", "Tb is calculated as trivalent, with its 4f electrons held in the core, so their moment and levels are left out. Its PAW file is pslibrary's, regenerated with an added f projector that was set by agreement with VASP."], "values": {"band_gap_eV": 5.48, "gap_type": "direct", "valence_top_at": "zone-boundary point k = (0, 0, 1.5)", "conduction_bottom_at": "zone-boundary point k = (0, 0, 1.5)", "least_direct_gap_eV": 5.48, "band_gap_with_spin_orbit_eV": 5.06, "least_direct_gap_with_spin_orbit_eV": 5.09}, "structure": {"cell": {"a": 7.076, "c": 19.139}, "sites": [["Na", "3a", 0, 0, 0], ["Na", "3a", 0, 0, 0.4826], ["Tl", "3a", 0, 0, 0.2036], ["Tb", "3a", 0, 0, 0.6784], ["Cl", "9b", 0.0077, 0.3283, 0.7478], ["Cl", "9b", 0.0196, 0.5994, 0.2543]], "relaxed_in": "r²SCAN+rVV10", "starting_structure": "a calculated one from the Alexandria database"}, "ground_state": {"method": "r²SCAN+rVV10", "program": "Our DFT code, and our DFT code for spin–orbit coupling", "energy_above_hull_meV_per_atom": 39, "band_gap_eV": 4.84, "band_gap_with_spin_orbit_eV": 4.42, "magnetic_order_without_4f_moments": "none"}, "notes_on_the_results": {"notes": ["The gap with spin–orbit coupling is HSE06's, less the 0.42 eV that the coupling takes from the gap in r²SCAN+rVV10 on this structure. That is only an estimate. The least direct gap with it is estimated in the same way. HSE06 itself wasn't run with the coupling, which the build that ran it can't add with 4f electrons in the core.", "The remaining notes are on the crystal's structure and ground state.", "The earlier builds can't add it with PAW files that hold 4f electrons in the core. The two runs' gaps are 4.42 eV with the coupling and 4.84 eV without it, and the gap that is given adds that change to the ground state's own."]}, "run_times": {"this_property": ["Our DFT code, HSE06 single point with band energies (10 atoms, 25 k-points, bands at 3 k-points): 57 s on 16 vCPUs (Intel Xeon)."]}}